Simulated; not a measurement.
{"step": "CH3C(CH)O* + O* → CH3C(C)O* + OH*", "face": "Ru(10-15)", "about": "Part of a network of reactions for the thermal atomic layer deposition of Ru on itself. The slab was cut from the crystal at rev-vdW-DF2's lattice (a = 2.711, c = 4.276 Å), and is 7.2 Å thick, with its lowest 50% of atoms held. It has narrow (0001) terraces, between steps of both close-packed sorts. In rev-vdW-DF2's tests of this slab with Cl, CO and an adatom, a finer k-mesh than the energies' moved an energy of adsorption by up to 0.01 eV (0.6%), a wider cell (where the site was the same) by 0.01 eV (0.6%), and more held layers by 0.13 eV (7.0%), where the percentages are of those energies' mean size.", "method": "Plane-wave PAW DFT in our DFT code. rev-vdW-DF2 made the structures and vibrations, from starts that learned potentials proposed, and r²SCAN+rVV10, optB88-vdW and RPBE are single points on those structures. optB88-vdW is close kin to rev-vdW-DF2, so their agreement shows little, and RPBE has no dispersion, so it binds large fragments too weakly. A star marks what is adsorbed. Each fragment is alone in its cell on a clean face, where a film that grows is crowded and rough. Energies are electronic, with no zero-point energy unless they say so. The slab is Ru80, with its lowest 40 atoms held, in a cell of 1.35 nm² by 25 Å, with a dipole correction. Its k-mesh is 2×2 shifted for structures and 3×3 for energies, which are extrapolated from a Gaussian smearing of 0.2 eV. Each energy had a search for lower electronic states. rev-vdW-DF2's also tested for a magnet, and the other methods have spin only where it found one. Wavenumbers are with the slab held still, so by the reduced mass the stretch of a bond to one of its atoms is too low, by up to about half where that atom is much the lighter. Reactants and products are each at their lowest found, and apart, from runs that aren't among those timed here. Atoms count as bonded within 1.22 times the sum of their covalent radii plus 0.1 Å, and hollows of different stacking aren't told apart.", "search": "The learned potential PET-MAD began 18 scans and 40 guesses with the bonds half made, and refined the lowest, which it also tried at 24 other places. Another learned potential climbed from 32 copies of the lowest tops. DFT tried 4 of the lowest paths, and a lower one may exist. Moves between sites and conformers are taken to be faster than the step. One calculator jumped between all these structures, which is the likely cause of any warning on its trajectory's energy.", "known_errors": ["Against 15 barriers of small molecules on Ru, Rh, Ir and NiAl, derived from measurements (three are those of functionals that match molecular beams, one of them RPBE), the mean absolute error was 0.41 eV (46% of the mean size) in rev-vdW-DF2, 0.50 (55%) in r²SCAN+rVV10, 0.35 (39%) in optB88-vdW and 0.16 (18%) in RPBE. On average rev-vdW-DF2 put the 7 from the gas 0.56 eV (77%) too low, the 5 splittings on the surface 0.29 eV (31%) too low and the 3 recombinations 0.28 eV (22%) too high. In rev-vdW-DF2, 29 differences between them of over 0.2 eV (0.87 on average) were 58% off, and 86% had the right sign. So rev-vdW-DF2 missed our pass mark (0.2 eV and 25%, with differences under 50% off and 85% right in sign). RPBE met it. Trends between faces are barely tested. No measured case had a halogen, a precursor or a large ligand, or was on Mo or a silicide.", "A random 162 steps were searched again on PET-MAD alone, about three times as hard and from another seed. In rev-vdW-DF2 its top was over 0.1 eV lower (about 14% of a typical barrier) in 24, and that much higher in 11. Only 10 of the lower ones were converged saddles that lead to the products, and those were at most 0.5 eV lower.", "As a test of the program alone, VASP made r²SCAN+rVV10 single points on the same structures for 1099 steps of smaller fragments without spin. Its barriers differed from our DFT code's by a mean 0.004 eV (0.6% of their mean size), and by at most 0.03."], "outcome": "The top is a saddle that was converged on DFT's forces, with a negative curvature along its mode. DFT relaxations from its two sides gave the structures before and after it. Those could stop at 0.05 eV/Å, so either may be a shelf and no true minimum.", "top_above_the_reactants_eV": {"rev-vdW-DF2": 1.26, "r²SCAN+rVV10": 1.41, "optB88-vdW": 1.31, "RPBE": 1.26, "range": "0.15 eV, 11% of their mean size (0.15 eV without RPBE)"}, "reaction_energy_eV": {"rev-vdW-DF2": -0.43, "r²SCAN+rVV10": -0.48, "optB88-vdW": -0.37, "RPBE": -0.4, "range": "0.11 eV, 26% of their mean size (0.11 eV without RPBE)", "signs": "agree"}, "rates": {"about": "By transition-state theory, at kT/h over the highest in free energy of the top and the two sides, with no tunnelling, diffusion or count of equivalent paths. Where two fragments meet, a constant is per site, and is to be multiplied by both coverages. The adsorbate's atoms vibrate harmonically on a rigid slab, with imaginary modes and those under 50 cm⁻¹ raised to that, which understates the entropy of what is loosely bound.", "°C": [200, 300, 400], "forward": {"rev-vdW-DF2_zero_point_change_to_the_top_eV": -0.18, "rev-vdW-DF2_prefactor_over_the_top_at_300_°C_per_s": "1.1e+13", "log10_rate_constant_per_s": {"rev-vdW-DF2": [1.4, 3.5, 5.0], "r²SCAN+rVV10": [-0.2, 2.2, 3.8], "optB88-vdW": [0.8, 3.0, 4.6], "RPBE": [1.4, 3.5, 5.0], "range": [1.6, 1.3, 1.2], "range_without_RPBE": [1.6, 1.3, 1.2]}}, "backward": {"rev-vdW-DF2_zero_point_change_to_the_top_eV": -0.16, "rev-vdW-DF2_prefactor_over_the_top_at_300_°C_per_s": "5.1e+12", "log10_rate_constant_per_s": {"rev-vdW-DF2": [-3.6, -0.7, 1.3], "r²SCAN+rVV10": [-5.8, -2.5, -0.2], "optB88-vdW": [-3.5, -0.7, 1.3], "RPBE": [-3.3, -0.5, 1.5], "range": [2.5, 2.0, 1.7], "range_without_RPBE": [2.3, 1.8, 1.5]}}}, "in_rev-vdW-DF2": {"apart": {"CH3C(CH)O*": "C to 2 Ru; O to 2 Ru", "O*": "O to 2 Ru", "CH3C(C)O*": "C to 3 Ru; C to 1 Ru; O to 2 Ru", "OH*": "O to 2 Ru"}, "along_the_path": {"before": {"eV_against_the_top_on_the_structures_mesh": -0.85, "parting_C1–H2_Å": 1.1, "forming_H2–O9_Å": 2.89, "bonded": "C to 2 Ru; O to 1 Ru; O to 2 Ru"}, "top": {"eV_against_the_top_on_the_structures_mesh": 0.0, "parting_C1–H2_Å": 1.38, "forming_H2–O9_Å": 1.31, "bonded": "C to 3 Ru; C to 1 Ru; O to 1 Ru; O to 2 Ru"}, "after": {"eV_against_the_top_on_the_structures_mesh": -0.68, "parting_C1–H2_Å": 2.63, "forming_H2–O9_Å": 0.98, "bonded": "C to 3 Ru; C to 1 Ru; O to 1 Ru; O to 2 Ru"}}, "at_the_top": {"bonds_to_the_slab_Å": {"C1–Ru(s)": [2.01, 2.21, 2.24], "C3–Ru(s)": [2.4], "O8–Ru(s)": [2.06], "O9–Ru(s)": [1.98, 2.05]}, "own_bonds_Å": {"C1–H2": 1.38, "C1–C3": 1.44, "C3–C4": 1.5, "C4–H5": 1.1, "C4–H6": 1.1, "C4–H7": 1.1, "C3–O8": 1.33}, "bader_charge_e": -1.42, "bader_charges_e": {"C1": -0.57, "H2": 0.4, "C3": 0.59, "C4": 0.03, "H5": 0.02, "H6": 0.04, "H7": 0.03, "O8": -1.03, "O9": -0.92}, "work_function_eV": {"clean": 4.87, "with_it": 4.86}, "d_band_centre_of_the_bonded_atoms_when_clean_eV": -1.44, "largest_move_of_a_slab_atom_Å": 0.12, "wavenumbers_cm-1": "1504i 74 126 146 172 228 270 294 299 399 498 536 554 648 855 955 981 1008 1111 1201 1249 1341 1407 1418 2933 3001 3031", "structure_Å": "C1 0.00 0.00 0.46; H2 1.16 0.65 0.82; C3 -0.60 -0.83 1.48; C4 0.21 -1.55 2.51; H5 1.23 -1.71 2.16; H6 0.24 -0.94 3.43; H7 -0.26 -2.52 2.76; O8 -1.91 -0.75 1.72; O9 2.29 1.27 1.07; Ru(s) 1.13 -0.10 -1.43; Ru(s) -1.19 1.06 -0.76; Ru(s) -0.87 -1.67 -0.75; Ru(s) -3.12 -0.55 0.06; Ru(s) 3.45 0.18 -0.11; Ru(s) 3.07 2.79 -0.07"}}, "run_times": ["a search for a fragment's poses with the learned potential PET-MAD (88 atoms): 762 s on 16 vCPUs (Intel Xeon).", "a search for a step's saddles with the learned potential PET-MAD (89 atoms): 1,938 s on 16 vCPUs (AMD EPYC).", "rev-vdW-DF2 search for a saddle and its ends in our DFT code, with the learned potential PET-MAD choosing the steps, 2 runs (89 atoms): 734 to 3,843 s each on 16 vCPUs (AMD EPYC, Intel Xeon).", "rev-vdW-DF2 relaxation of a slab in our DFT code (80 atoms): 45 s on 16 vCPUs (AMD EPYC).", "rev-vdW-DF2 single point on a slab in our DFT code, with a search for lower electronic states, 3 runs (80 to 89 atoms): 31 to 525 s each on 16 vCPUs (AMD EPYC, Intel Xeon).", "r²SCAN+rVV10 single point on a slab in our DFT code, with a search for lower electronic states, 2 runs (80 to 89 atoms): 170 to 636 s each on 16 vCPUs (AMD EPYC, Intel Xeon).", "optB88-vdW single point on a slab in our DFT code, with a search for lower electronic states, 2 runs (80 to 89 atoms): 45 to 137 s each on 16 vCPUs (AMD EPYC).", "RPBE single point on a slab in our DFT code, with a search for lower electronic states, 2 runs (80 to 89 atoms): 39 to 66 s each on 16 vCPUs (AMD EPYC).", "searches for saddles and their ends with a learned potential, and not DFT (89 atoms): 14 s on one shared H100.", "rev-vdW-DF2 force constants of an adsorbate by finite differences in our DFT code, 2 runs (89 atoms): 858 to 1,381 s each on 16 vCPUs (AMD EPYC, Intel Xeon)."]}